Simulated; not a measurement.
{"series": "recombinative desorption, as the cover of the other sites changes (reaction: Br* + H* → HBr(g); crystal: Si; face: (001)-2×1; at neighbouring atoms of two dimers in one row (Ge–Br and Ge–H))", "what_changes": "the cover of the other sites", "about": "These values are gathered from the members' own records, and the series may have further members that aren't given here. A pair of members is compared in the methods that have both. The methods disagree on it if two put it in opposite orders, each by more than any stated margin, and it's otherwise too close to tell if one is within that margin. Signs are counted likewise. A percentage is null where the mean size is within the margin. Agreement between methods doesn't show that they're right.", "quantities": [{"quantity": "the reaction energy, in eV", "methods_and_checks": ["Plane-wave PAW DFT on slabs in the DFT code, with no zero-point terms. A learned potential proposed the structures, r²SCAN+rVV10 converged them, and any other method is a single point on those. This sort of step missed our check against measurements. Against 6 measured barriers to the desorption of H₂ from Si, Ge and diamond, and of HCl and HBr from Ge, with zero-point terms added and the lowest of our mechanisms for each, r²SCAN+rVV10 was off by 0.33 eV on average (15% of their mean size), and too high in 4. On the same structures the error was 0.34 eV (15%) in HSE06-D3(BJ), 0.43 eV (19%) in rev-vdW-DF2, 0.49 eV (21%) in RPBE. Of 8 differences over 0.3 eV between those cases, r²SCAN+rVV10 had the right sign in 8, and was off by 0.63 eV (39%) on average. Most of the references rest on desorption peaks with an assumed prefactor, and are uncertain by about 15%. The largest misses, on diamond, are each for one mechanism. RPBE has no dispersion term, so can put a state that dispersion binds, as it does a large adsorbed molecule, far too high. The methods' agreement is therefore also counted without it."], "members": [{"member": "H", "r²SCAN+rVV10": 2.57, "HSE06-D3(BJ)": 2.65, "rev-vdW-DF2": 2.42, "RPBE": 2.07}, {"member": "none", "note": "Its own record lists a doubt.", "r²SCAN+rVV10": 2.04, "HSE06-D3(BJ)": 2.0, "rev-vdW-DF2": 1.54, "RPBE": 1.18}], "agreement": {"margin": 0.03, "all methods but RPBE": {"on_each_member's_sign": {"agree": 2, "disagree": 0}, "on_each_pair's_order": {"agree": 1, "disagree": 0}}, "all methods": {"on_each_member's_sign": {"agree": 2, "disagree": 0}, "on_each_pair's_order": {"agree": 1, "disagree": 0}}, "HSE06-D3(BJ) against r²SCAN+rVV10": {"on_each_member's_sign": {"agree": 2, "disagree": 0}, "on_each_pair's_order": {"agree": 1, "disagree": 0}, "mean_difference": 0.02, "mean_absolute_difference_as_percent_of_the_mean_size": 2.6, "mean_absolute_difference_in_changes_between_members_as_percent_of_their_mean_size": 22.6}, "rev-vdW-DF2 against r²SCAN+rVV10": {"on_each_member's_sign": {"agree": 2, "disagree": 0}, "on_each_pair's_order": {"agree": 1, "disagree": 0}, "mean_difference": -0.325, "mean_absolute_difference_as_percent_of_the_mean_size": 14.1, "mean_absolute_difference_in_changes_between_members_as_percent_of_their_mean_size": 66.0}, "RPBE against r²SCAN+rVV10": {"on_each_member's_sign": {"agree": 2, "disagree": 0}, "on_each_pair's_order": {"agree": 1, "disagree": 0}, "mean_difference": -0.68, "mean_absolute_difference_as_percent_of_the_mean_size": 29.5, "mean_absolute_difference_in_changes_between_members_as_percent_of_their_mean_size": 67.9}}}]}